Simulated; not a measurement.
{"property": "capture of carriers at a defect's level", "host": "monoclinic HfO₂", "formula": "HfO2", "space_group": "P2_1/c", "defect": "C on a site of O next to In on a site of Hf", "symbol": "C_O–In_Hf", "level": "(+3/+2)", "lies_on": "site 2 of O's 2 kinds (3 Hf at a mean 2.08 Å in the crystal)", "method": "Every value is calculated by DFT, and not measured, in our plane-wave PAW DFT code. Each is under its method's name: the screened hybrid HSE06; DD-r²SCAN, which is r²SCAN with a share of 1/ε∞ = 0.22 of unscreened exact exchange; the middle-range hybrid HISS; or plain r²SCAN, whose gap is too narrow. The cell has 144 sites, on r²SCAN's lattice, with one mean-value k-point and smooth cutoffs centred on 510 eV (HSE06 and HISS) and 540 eV (DD-r²SCAN and r²SCAN). Each charge's start came from a search of many sites, shapes and spins in r²SCAN and HSE06, on an earlier build. HSE06 relaxed those starts. To find two states that a downhill path joins, one charge's structure is then given the other charge and relaxed. Each method relaxed both states at those spins, and followed each along the line through the minima, with closed shells kept unpolarised. Lower electronic states were searched for at both minima's structures, and not at the other points. The points take a looser SCF tolerance than the default, which moved a test's energy by under 0.2 meV. Where the carrier leaves its orbital on the defect, the difference of the two curves is extended as a straight line. Levels have Kumagai and Oba's correction (Phys. Rev. B 89, 195205), and count from that method's own band edges. The ions beyond the cell are added, as a second vibration that a point charge displaces, to the relaxation energies, Huang–Rhys factors, light, barriers and cross-sections. Cross-sections follow Alkauskas, Yan and Van de Walle (Phys. Rev. B 90, 075202), on each method's anharmonic curves. All take HSE06's electron–phonon coupling with the bands within 26 meV of the edge, uncorrected for the cell's charge, and a point charge's Sommerfeld factor at HSE06's harmonic mean mass. That analysis is by our own code. There is no spin–orbit coupling, dispersion term, vibrational entropy or narrowing of the gap by vibrations.", "lab_check": {"result": "This kind missed most of the marks that were set before it was compared with measurements. Only its levels passed. The figures are HSE06's, mostly for Si, Ge and GaN, and no gate oxide or silicon nitride was checked.", "levels": "Passed in HSE06 and DD-r²SCAN, and missed in the other two. 55 of 57 were found, and missed by 0.13 eV on average (10% of the gap), and by up to 0.67. DD-r²SCAN's missed by 0.13, HISS's by 0.18 and r²SCAN's by 0.28. Differences within a host missed by 0.14 eV, which is 90% of their mean size, though those over 0.2 eV had the right sign in 93% of pairs. The only three in oxides (Ga₂O₃ and ZnO) were all about 0.4 eV too shallow (34 to 71% of their depth). HSE06's gaps of GaN and AlN are 8% too narrow, and the other hybrids' 5 to 16% too wide. Oxides' gaps may be further off.", "relaxation_energies": "Missed. 20 were too large by 0.17 eV on average (53% of the measured mean), as an offset and not a factor, and the other hybrids' were larger still. In GaN about 0.07 eV of that comes from how the measured ones are defined. Changes within a host were good to 28%, and those over 0.1 eV had the right sign in 96% of pairs. Ten phonon energies were 37% too low, largely as they leave out the ions beyond the cell.", "light": "Missed. All 16 energies were too low, by 0.45 eV on average (17%; DD-r²SCAN's missed by 12% and HISS's by 11%) and by up to 1.3 in ZnO, though changes over 0.2 eV within a host all had the right sign. Ten widths in GaN were within 11% on average, but their order was unreliable.", "cross_sections": "Missed badly. 30 of 44 got a value. The 16 that release under three times their relaxation energy were off by a median factor of 10, and by up to 10⁵. The other 14 were off by a median factor of about 6,000, and by up to 10¹⁰ or more, nearly all too low, as were all 7 at attractive centres.", "barriers": "Missed. The cross-sections' own had a value for only 11, which missed by 0.02 eV on average, or as much as their size. Of the 16 classical barriers on the curves, 8 were under 0.1 eV, and the rest were 0.12 to 2.3 eV. So a high barrier or a small cross-section here doesn't show that the real capture is slow."}, "known_error": "A random sample, of 69 levels of 25 defects, was repeated in HSE06 in a cell about twice as large, at one k-point. In gaps over 2 eV the levels moved by 0.3% of the gap on average, the relaxation energies by 1.5% of their mean and the barriers by 5% of theirs. In narrower gaps those were 1.3%, 7% and 27%, the last mostly in a few cases. Cross-sections typically moved under twofold, but at worst by over 10⁵ (in Ge). By the later, fuller set of those repeats, about one in nine distances between the minima, and one in seven Huang–Rhys factors, moved by 10% or more. Searching 26 crossings in all coordinates changed their barriers by about 20% of their mean, and lowered 5 by over 0.1 eV. In a small cell, VASP's HSE06 repeated 172 sums of the two relaxation energies to 0.3% of their mean in the wider gaps, and to 0.5% in the narrower. In one more it ended in another electronic state, and was 55% higher. A barrier that rests on an extended curve is rough. Searching 61 defects again, with three times the random moves, found a lower state at 7 of their 183 stable charges (4%).", "definitions": "Q is the mass-weighted distance along the straight line from the higher charge's minimum (x = 0) to the lower's (x = 1). A charge's relaxation energy is its energy at the other's structure above its own minimum. Its phonon energy is from the cell's curvature along Q about that minimum, and its Huang–Rhys factor counts the phonons in its relaxation. A barrier on the curves is the least classical energy at which the two states meet, with the carrier at its band's edge. Tunnelling or a crossing off the line can make a real activation energy far lower, and a repulsive centre's field adds to it. Marcus's is (released − λ)²/4λ, for the mean relaxation energy λ, where the two are within twofold. A capture is inverted if it releases more than the final charge's relaxation energy. Light's energies are vertical ones, between the level and that band's edge. They're given where they lie in the gap and both charges keep the carrier on the defect, and don't show that it glows. A width is at half height, for a Gaussian. It takes one vibration along the line for all those in the cell, and so is narrower than they would give wherever soft and stiff ones both take part. A cross-section is for direct capture by many phonons alone, into one final structure, and is the coefficient over √(3kT/m), with the density-of-states mass. It leaves out capture through excited or hydrogen-like states, other vibrations, Auger capture and light, so a real one can be far larger. The carrier is taken to be in its band, though many oxides trap holes by themselves. A host's atom between the sites, with an empty site beside it, has sometimes just swung aside by about 1 Å, with its bonds whole. A small v is a vacancy.", "notes_with_values_in_HSE06_unless_they_name_another_method": ["In this host HSE06 traps a hole with no defect, about 0.11 eV from its band's edge. So a defect binds one only by as much as its level is deeper than that.", "Some of these results are doubtful; see the notes after them."], "band_gap_eV": {"HSE06": 5.72, "DD-r²SCAN": 6.58, "HISS": 6.58, "r²SCAN": 4.59}, "level_above_valence_band_eV": {"HSE06": 3.17, "DD-r²SCAN": 3.61, "HISS": 3.84, "r²SCAN": 2.32}, "distance_between_the_minima_u½Å": {"HSE06": 5.17, "DD-r²SCAN": 5.13, "HISS": 5.06, "r²SCAN": 5.19}, "longest_move_of_an_atom_Å": {"HSE06": 0.39, "DD-r²SCAN": 0.38, "HISS": 0.37, "r²SCAN": 0.42}, "part_of_each_relaxation_energy_from_ions_beyond_the_cell_eV": 0.28, "states": [{"charge": 3, "net_spin_μB": 0, "structure_in_HSE06": "One C lies between the sites, with 3 O at 1.39 to 1.43 Å, 1 In at 2.15 Å and 2 Hf at 2.77 to 2.82 Å. One In lies between the sites, with 4 O at 2.02 to 2.34 Å and 1 C at 2.15 Å. A 7-fold site of Hf is empty, 1.15 Å from the C and 1.06 Å from the In. A 3-fold site of O is empty, 2.38 Å from the C and 1.78 Å from the In. The two empty sites are 2.05 Å apart. Those two atoms are 2.15 Å apart.", "relaxation_energy_eV": {"HSE06": 1.46, "DD-r²SCAN": 1.5, "HISS": 1.58, "r²SCAN": 1.36}, "phonon_energy_meV": {"HSE06": 21, "DD-r²SCAN": 22, "HISS": 22, "r²SCAN": 21}, "Huang_Rhys_factor": {"HSE06": 59.0, "DD-r²SCAN": 60.0, "HISS": 61.0, "r²SCAN": 56.0}}, {"charge": 2, "net_spin_μB": 1, "structure_in_HSE06": "One C lies between the sites, with 3 O at 1.39 to 1.42 Å, 1 In at 2.17 Å and 2 Hf at 2.73 to 2.80 Å. One In lies between the sites, with 3 O at 2.06 to 2.37 Å and 1 C at 2.17 Å. A 7-fold site of Hf is empty, 1.17 Å from the C and 1.18 Å from the In. A 3-fold site of O is empty, 2.45 Å from the C and 1.40 Å from the In. The two empty sites are 2.05 Å apart. Those two atoms are 2.17 Å apart.", "relaxation_energy_eV": {"HSE06": 1.48, "DD-r²SCAN": 1.53, "HISS": 1.57, "r²SCAN": 1.41}, "phonon_energy_meV": {"HSE06": 20, "DD-r²SCAN": 21, "HISS": 21, "r²SCAN": 19}, "Huang_Rhys_factor": {"HSE06": 64.0, "DD-r²SCAN": 64.0, "HISS": 64.0, "r²SCAN": 62.0}}], "electron_capture": {"reaction": "C_O–In_Hf(+3) + e⁻ → C_O–In_Hf(+2)", "centre": "attractive", "energy_released_eV": {"HSE06": 2.55, "DD-r²SCAN": 2.97, "HISS": 2.74, "r²SCAN": 2.26}, "barrier_rests_on_an_extended_curve_in": "DD-r²SCAN, HISS and r²SCAN", "Marcus's_barrier_eV": {"HSE06": 0.2, "DD-r²SCAN": 0.35, "HISS": 0.22, "r²SCAN": 0.14}, "emitted_light_eV": {"HSE06": 1.07, "DD-r²SCAN": 1.44, "HISS": 1.16, "r²SCAN": 0.86}, "its_width_at_0_K_eV": {"HSE06": 0.48, "DD-r²SCAN": 0.49, "HISS": 0.5, "r²SCAN": 0.47}, "absorbed_light_that_frees_the_carrier_eV": {"HSE06": 4.01, "DD-r²SCAN": 4.47, "HISS": 4.31, "r²SCAN": 3.62}, "doubts_on_the_cross_section": "An attractive centre often captures much faster through its hydrogen-like states. A value over 2.7e-14 cm² passes what s-wave scattering allows at 300 K, so it only shows that the capture is very fast.", "direct_multiphonon_cross_section_at_300_K_cm²": {"HSE06": 1.8e-15, "DD-r²SCAN": 9.9e-18, "HISS": 7e-16, "r²SCAN": 2.8e-14}, "its_range_among_the_hybrids_in_decades": 2.3, "in_HSE06": {"coupling_eV_per_u½Å": 0.035, "coupling_taken_at": "C_O–In_Hf(+2)", "Sommerfeld_factor_at_300_K": 31.0, "coefficient_at_300_K_cm³_per_s": 1.7e-08, "cross_section_cm²": {"150 K": 7.7e-16, "450 K": 4.5e-15}, "its_activation_energy_near_300_K_eV": 0.05}}, "hole_capture": {"reaction": "C_O–In_Hf(+2) + h⁺ → C_O–In_Hf(+3)", "centre": "repulsive", "energy_released_eV": {"HSE06": 3.17, "DD-r²SCAN": 3.61, "HISS": 3.84, "r²SCAN": 2.32}, "Marcus's_barrier_eV": {"HSE06": 0.49, "DD-r²SCAN": 0.72, "HISS": 0.81, "r²SCAN": 0.16}, "emitted_light_eV": {"HSE06": 1.71, "DD-r²SCAN": 2.11, "HISS": 2.26, "r²SCAN": 0.96}, "its_width_at_0_K_eV": {"HSE06": 0.48, "DD-r²SCAN": 0.49, "HISS": 0.51, "r²SCAN": 0.47}, "absorbed_light_that_frees_the_carrier_eV": {"HSE06": 4.65, "DD-r²SCAN": 5.14, "HISS": 5.41, "r²SCAN": 3.73}, "doubts_on_the_cross_section": "The coupling along the line is very weak, as it is where symmetry forbids it, so other vibrations, or a band just past the edge, may carry the capture. A point charge overstates the repulsion of so heavy or weakly screened a carrier.", "direct_multiphonon_cross_section_at_300_K_cm²": {"HSE06": "under 1e-24", "DD-r²SCAN": "under 1e-24", "HISS": "under 1e-24", "r²SCAN": 3e-24}, "in_HSE06": {"coupling_eV_per_u½Å": 0.0012, "coupling_taken_at": "C_O–In_Hf(+3)", "Sommerfeld_factor_at_300_K": 6.9e-06}}, "agreement_between_methods": {"the_level_lies": {"in the gap's upper half": "HSE06, DD-r²SCAN, HISS and r²SCAN"}, "the_lower_barrier_on_the_curves_is": {"the electron's": "HSE06, DD-r²SCAN, HISS and r²SCAN"}, "the_electron's_capture_is": {"inverted": "HSE06, DD-r²SCAN, HISS and r²SCAN"}, "the_hole's_capture_is": {"inverted": "HSE06, DD-r²SCAN, HISS and r²SCAN"}, "range_of_λ_among_the_hybrids_as_percent_of_its_mean": 7}, "atoms_in_HSE06": {"orbital_that_takes_the_carrier": "By Löwdin's projections at x = 0.5 and one k-point, which can make like atoms differ, it has 29% on In1 (mostly p), 15% on Hf2 (mostly d), 12% on C1 (mostly p), 12% on Hf1 (mostly d) and 7% on O6 (mostly p), and 2% on the half of the atoms that is furthest from the defect.", "bonds_and_near_distances_that_change_most_Å_from_+3_to_+2": ["O8–In1 2.340 → 2.810", "O6–In1 2.154 → 2.375", "Hf3–O6 2.286 → 2.130", "Hf5–O7 2.379 → 2.234", "Hf4–O8 2.182 → 2.111", "O5–In1 2.073 → 2.139"], "columns": "atom | place at x = 0, in Å from the defect's middle | move to x = 1, in Å | moments at x = 0 and 1, in μB | Bader charges likewise", "nearest_atoms": ["C1 | 0.79 0.26 -0.98 | 0.07 0.03 0.00 | 0.00 0.16 | 1.27 1.30", "In1 | -0.10 0.12 0.97 | -0.28 -0.18 -0.19 | 0.00 0.25 | 1.72 1.20", "O1 | -0.03 0.72 -1.99 | 0.04 0.01 0.00 | 0.00 0.01 | -1.29 -1.29", "O2 | 1.44 -0.96 -1.26 | 0.04 0.01 0.01 | 0.00 0.02 | -1.30 -1.29", "O3 | 1.82 1.25 -0.93 | 0.06 0.02 -0.01 | 0.00 0.04 | -1.27 -1.29", "O4 | -0.70 2.04 0.90 | 0.01 -0.07 0.01 | 0.00 0.01 | -1.32 -1.32", "O5 | 1.31 -1.23 1.67 | -0.09 0.05 -0.01 | 0.00 0.00 | -1.37 -1.38", "O6 | -1.42 -1.21 2.04 | -0.10 -0.23 0.29 | 0.00 0.09 | -1.38 -1.38", "O7 | -3.19 -1.18 -0.94 | -0.15 -0.04 -0.08 | 0.00 0.03 | -1.42 -1.43", "Hf1 | -2.50 -2.44 0.65 | 0.03 0.06 -0.03 | 0.00 0.14 | 2.74 2.67", "O8 | 1.61 1.42 1.89 | 0.08 0.06 0.01 | 0.00 0.00 | -1.39 -1.38", "Hf2 | -2.01 -0.04 -2.21 | 0.01 -0.03 0.06 | 0.00 0.11 | 2.75 2.70", "O9 | -0.85 -1.64 -2.68 | 0.01 0.00 0.00 | 0.00 0.01 | -1.36 -1.36", "O10 | -0.65 -3.23 0.80 | 0.01 0.00 0.00 | 0.00 0.01 | -1.37 -1.37", "Hf3 | 0.16 -2.69 2.75 | -0.02 0.00 0.02 | 0.00 0.01 | 2.77 2.77", "Hf4 | 2.66 2.87 0.64 | 0.00 0.00 0.00 | 0.00 0.00 | 2.80 2.80", "Hf5 | -4.18 -2.71 -2.47 | 0.01 0.01 0.01 | 0.00 0.01 | 2.78 2.78"]}, "curves_in_HSE06": {"columns": "x | Q in u½Å | the cell's energy in eV above its own minimum, of C_O–In_Hf(+3) | of C_O–In_Hf(+2). Brackets mark a point that the curve leaves out, as one charge's electrons are changing their state there or before it, and a dash one that wasn't obtained.", "points": ["-1.11 | -5.75 | 2.669 | –", "-0.87 | -4.51 | 1.452 | –", "-0.61 | -3.16 | 0.639 | (2.754)", "-0.33 | -1.70 | 0.167 | 2.006", "0.00 | 0.00 | 0.000 | 1.197", "0.25 | 1.29 | 0.084 | 0.693", "0.50 | 2.59 | 0.318 | 0.314", "0.75 | 3.88 | 0.685 | 0.079", "1.00 | 5.17 | 1.172 | 0.000", "1.33 | 6.90 | 1.991 | 0.138", "1.70 | 8.79 | 3.107 | 0.595", "2.07 | 10.72 | 4.511 | 1.448", "2.40 | 12.42 | (6.036) | 2.659"]}, "host_crystal": {"primitive_cell_Å": ["5.1136 0.0000 -0.0068", "0.0000 5.1816 0.0000", "-0.8647 0.0000 5.2237"], "supercell_matrix": [[-1, 2, -1], [1, 2, 1], [2, -1, -1]], "nearest_image_Å": 12.4, "means_over_directions_in_r²SCAN": {"optical_permittivity": 4.55, "static_permittivity": 17.6, "mean_longitudinal_optical_phonon_meV": 83}, "masses_of_one_band_and_valley_in_HSE06": {"electron": {"density_of_states": 1.6, "harmonic_mean": 1.3}, "hole": {"density_of_states": 3.1, "harmonic_mean": 2.7}}}, "notes_on_the_results": {"notes_with_values_in_HSE06_unless_they_name_another_method": ["In C_O–In_Hf(+3), C has left its site.", "In C_O–In_Hf(+3), In has left its site.", "This C_O–In_Hf(+2) lies 0.33 eV above the lowest that was found at that charge, and so is metastable. The level between the two charges' lowest states is at 2.84 eV from the valence band's edge.", "In C_O–In_Hf(+2), C has left its site.", "In C_O–In_Hf(+2), In has left its site."]}, "run_times": ["HSE06 relaxation and search for lower electronic states in our DFT code, 4 runs (144 atoms): 30 to 47 s each on one H100.", "HSE06 in our DFT code: both charges' relaxations, the points of both curves, and the searches for lower electronic states (144 atoms): 268 s on one H100.", "HSE06 relaxation of the perfect supercell, and band edges in the primitive cell, in our DFT code (144 atoms): 19 s on one H200.", "HSE06 electron–phonon couplings with the band edges in our DFT code (144 atoms): 156 s on one H100.", "DD-r²SCAN in our DFT code: both charges' relaxations, the points of both curves, and the searches for lower electronic states (144 atoms): 291 s on one H100.", "DD-r²SCAN relaxation of the perfect supercell, and band edges in the primitive cell, in our DFT code (144 atoms): 17 s on one H200.", "HISS in our DFT code: both charges' relaxations, the points of both curves, and the searches for lower electronic states (144 atoms): 291 s on one H100.", "HISS relaxation of the perfect supercell, and band edges in the primitive cell, in our DFT code (144 atoms): 49 s on one H200.", "r²SCAN in our DFT code: both charges' relaxations, the points of both curves, and the searches for lower electronic states (144 atoms): 1,356 s on 32 vCPUs (Intel Xeon 6975P-C).", "r²SCAN relaxation of the perfect supercell, and band edges in the primitive cell, in our DFT code (144 atoms): 20 s on 32 vCPUs (AMD EPYC)."]}